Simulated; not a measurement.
{"material": "amorphous Hf₀.₈Al₀.₂O₁.₁₆N₀.₅ on InGaAs₂", "family": "amorphous insulators on silicon, germanium and other cubic channels", "design": {"channel": "InGaAs2", "host": "Hf", "guest": "Al", "share": 0.2, "nitrogen": 0.3}, "what": "one periodic stack of amorphous Hf₀.₈Al₀.₂O₁.₁₆N₀.₅ and InGaAs₂(001), with two interfaces", "formula": "Al11Ga24Hf45In24As40N31O72", "method": "A stack is periodic, with two abrupt interfaces on InGaAs₂(001), and has no native oxide, interlayer, hydrogen or fixed charge. Both of the channel's faces end in Ga and In. The insulator has just enough extra anions to take the electrons of the faces' cut bonds. The channel is an unstrained, ordered cell of eight atoms, and not a random alloy. The insulator was melted and quenched between the faces by the learned potential PET-MAD, with every mass set to 25 u, under restraints that keep the channel whole, its back bonds free of anions, the anions apart and the film unpolarised. Then r²SCAN relaxed it for up to about eight steps at one k-point, with the channel's inner planes held, and lined up the two sides by the potentials at their atoms. The insulator's edges are medians over 6 cells of the glass alone, which PET-MAD quenched and r²SCAN relaxed. They are from PBE0 with 1/ε∞ of exact exchange, in one snapshot of PET-MAD's zero-point and 300 K vibrations. The channel's edges are HSE06's at r²SCAN's lattice, with the valence edge raised as spin–orbit coupling raises r²SCAN's. The code is our DFT code, but for the channel's lattice and spin–orbit shift and the glass's ε∞, which are VASP's.", "check_against_measurements": {"summary": "This method failed its check, against internal photoemission from one group on 12 channels and photoemission from seven groups on silicon. Between channels, a change in the insulator's conduction edge over the channel's valence edge was 0.68 eV off (root mean square), where 0.5 was allowed and predicting no change gives 0.70. A change of insulator was 0.69 eV off for electrons, against 0.64, and 0.87 for holes, against 0.92. Without silica, both were about twice as far off as predicting no change. Against internal photoemission, the conduction edges of insulators other than silica lay 0.5 eV too low on silicon, on average, and 0.5 eV too high on germanium. Barriers for holes were 0.7 eV too high on average, and Al₂O₃'s and HfO₂'s on silicon 0.9 to 2.3 eV too high. Nine of the alloy channels weren't compared, SiGe among them. The channel's gap, which the barrier for electrons subtracts, is unchecked, as are the density, the permittivity and the bonds.", "properties": {}}, "caveats": ["The potential feels no long-range field, and it sets where the ions near the interface end up, and so the interface's dipole. Melting eight pairs again in r²SCAN moved their mean barriers by up to 0.7 eV, and the standard errors leave that out.", "A stack has a gap if r²SCAN gives it over 0.3 eV at its one k-point. The others are averaged in, and the mean is unsound if they are the majority.", "By our own rule, a cell is partly crystallised if its cations' strongest Bragg peak is over half a perfect crystal's. Glassy ones have 0.15 to 0.4 of it, and some lie between.", "The hybrid's gaps of these glasses can miss those of real films by about 2 eV either way. Silica's is 9.9 eV against a measured 8.9 (Afanas'ev and Stesmans, 2000)."], "against_photoemission": "This very pair wasn't compared. In the check's HfO₂ on InGaAs₂, the insulator's conduction edge over the channel's valence edge is within 0.1 eV of one group's measured value, and the barrier for holes is 0.55 eV above what follows from that group's gap of the insulator. Nitrogen moves the valence edge, and this design may miss by another amount.", "this_stack": {"electron_barrier_ev": 1.995, "hole_barrier_ev": 1.8, "r2scan_gap_at_one_k_point_ev": 1.189}, "mean_of_all_stacks": {"electron_barrier_ev": 2.188, "hole_barrier_ev": 1.612, "percent_with_a_gap": 100.0}, "partly_crystallised": false, "strongest_bragg_peak_of_the_cations": 0.214, "mean_atom_of_the_channel_faces": {"bonds_to_insulator_anions": 2.125, "bonds_to_insulator_cations": 0.312, "bonds_along_the_face": 0.0, "share_with_under_four_bonds": 0.188}, "largest_force_left_ev_angstrom": 0.1, "quench_ps": 13.8, "structure_from_learned_potential": {"lattice_angstrom": [[11.782, 0.0, 0.0], [0.0, 11.782, 0.0], [0.0, 0.0, 32.064]], "sites_fractional": [["Ga", 0.0224, 0.0046, 0.4309], ["In", 0.2391, 0.2488, 0.4501], ["Ga", 0.0044, 0.5148, 0.4474], ["In", 0.1698, 0.7509, 0.4743], ["Ga", 0.4392, 0.8362, 0.4773], ["In", 0.7845, 0.305, 0.4807], ["Ga", 0.5411, 0.543, 0.4574], ["In", 0.7446, 0.7701, 0.4645], ["As", 0.1138, 0.3817, 0.4065], ["As", 0.4035, 0.1269, 0.4216], ["As", 0.1406, 0.8587, 0.4036], ["As", 0.3892, 0.6552, 0.423], ["As", 0.6276, 0.3757, 0.4217], ["As", 0.8807, 0.1456, 0.4115], ["As", 0.5954, 0.8846, 0.4207], ["As", 0.8834, 0.6513, 0.4102], ["Ga", 0.9988, 0.2499, 0.3634], ["In", 0.2742, 0.0204, 0.3674], ["Ga", 0.0017, 0.7513, 0.3626], ["In", 0.2626, 0.5145, 0.3694], ["Ga", 0.5008, 0.2514, 0.3712], ["In", 0.7505, 0.0081, 0.3691], ["Ga", 0.5032, 0.7538, 0.3687], ["In", 0.7541, 0.5031, 0.3698], ["As", 0.1151, 0.125, 0.3215], ["As", 0.385, 0.375, 0.3215], ["As", 0.1151, 0.625, 0.3215], ["As", 0.385, 0.875, 0.3215], ["As", 0.6151, 0.125, 0.3215], ["As", 0.885, 0.375, 0.3215], ["As", 0.6151, 0.625, 0.3215], ["As", 0.885, 0.875, 0.3215], ["Ga", 0.0, 0.0, 0.2756], ["In", 0.25, 0.25, 0.2756], ["Ga", 0.0, 0.5, 0.2756], ["In", 0.25, 0.75, 0.2756], ["Ga", 0.5, 0.0, 0.2756], ["In", 0.75, 0.25, 0.2756], ["Ga", 0.5, 0.5, 0.2756], ["In", 0.75, 0.75, 0.2756], ["As", 0.1151, 0.375, 0.2297], ["As", 0.385, 0.125, 0.2297], ["As", 0.1151, 0.875, 0.2297], ["As", 0.385, 0.625, 0.2297], ["As", 0.6151, 0.375, 0.2297], ["As", 0.885, 0.125, 0.2297], ["As", 0.6151, 0.875, 0.2297], ["As", 0.885, 0.625, 0.2297], ["Ga", 0.0, 0.25, 0.1837], ["In", 0.25, 0.0, 0.1837], ["Ga", 0.0, 0.75, 0.1837], ["In", 0.25, 0.5, 0.1837], ["Ga", 0.5, 0.25, 0.1837], ["In", 0.75, 0.0, 0.1837], ["Ga", 0.5, 0.75, 0.1837], ["In", 0.75, 0.5, 0.1837], ["As", 0.1151, 0.125, 0.1378], ["As", 0.385, 0.375, 0.1378], ["As", 0.1151, 0.625, 0.1378], ["As", 0.385, 0.875, 0.1378], ["As", 0.6151, 0.125, 0.1378], ["As", 0.885, 0.375, 0.1378], ["As", 0.6151, 0.625, 0.1378], ["As", 0.885, 0.875, 0.1378], ["Ga", 0.9979, 0.9999, 0.0921], ["In", 0.2493, 0.251, 0.0923], ["Ga", 0.0007, 0.4998, 0.0919], ["In", 0.2428, 0.7546, 0.0914], ["Ga", 0.4963, 0.0036, 0.0932], ["In", 0.7482, 0.2565, 0.0915], ["Ga", 0.5036, 0.4994, 0.0939], ["In", 0.7504, 0.7498, 0.091], ["As", 0.1179, 0.38, 0.0444], ["As", 0.3839, 0.1263, 0.0465], ["As", 0.1173, 0.885, 0.0407], ["As", 0.3789, 0.6171, 0.0516], ["As", 0.6258, 0.3944, 0.0458], ["As", 0.8762, 0.1195, 0.0474], ["As", 0.6137, 0.8837, 0.0478], ["As", 0.8815, 0.6179, 0.0419], ["Ga", 0.0311, 0.2136, 0.0125], ["In", 0.2473, 0.0273, 0.9933], ["Ga", 0.978, 0.7679, 0.0047], ["In", 0.2821, 0.4752, 0.0004], ["Ga", 0.5089, 0.258, 0.0069], ["In", 0.7084, 0.0323, 0.9985], ["Ga", 0.4925, 0.7476, 0.0119], ["In", 0.742, 0.5174, 0.9866], ["N", 0.6998, 0.7343, 0.8174], ["O", 0.48, 0.7672, 0.8871], ["O", 0.0805, 0.0657, 0.7498], ["Hf", 0.2122, 0.8868, 0.5618], ["O", 0.8932, 0.4518, 0.4806], ["Hf", 0.7481, 0.2279, 0.6632], ["O", 0.3415, 0.283, 0.718], ["N", 0.1099, 0.7534, 0.5408], ["O", 0.695, 0.8319, 0.9024], ["Al", 0.6474, 0.3522, 0.7888], ["Hf", 0.5451, 0.6405, 0.5492], ["O", 0.9313, 0.2455, 0.7934], ["N", 0.2775, 0.0015, 0.9266], ["Al", 0.5131, 0.9193, 0.5701], ["O", 0.2587, 0.3289, 0.51], ["Hf", 0.0047, 0.0933, 0.6067], ["O", 0.8484, 0.4779, 0.85], ["N", 0.84, 0.1519, 0.5066], ["O", 0.6653, 0.2349, 0.6098], ["O", 0.1164, 0.5727, 0.4854], ["O", 0.0515, 0.844, 0.695], ["O", 0.7693, 0.3751, 0.9436], ["O", 0.3633, 0.4304, 0.6599], ["O", 0.2537, 0.9515, 0.6894], ["O", 0.0563, 0.2007, 0.557], ["O", 0.5391, 0.0084, 0.8614], ["N", 0.8361, 0.8909, 0.7547], ["O", 0.4036, 0.8118, 0.9719], ["Hf", 0.6454, 0.3964, 0.5891], ["Hf", 0.2411, 0.2956, 0.8483], ["Hf", 0.7863, 0.5793, 0.8], ["O", 0.1088, 0.2824, 0.8916], ["N", 0.025, 0.5422, 0.909], ["Hf", 0.0615, 0.5189, 0.6889], ["N", 0.5981, 0.2822, 0.8925], ["Hf", 0.5709, 0.8482, 0.8443], ["Hf", 0.2059, 0.7618, 0.6908], ["N", 0.3686, 0.9864, 0.584], ["N", 0.1998, 0.7429, 0.9083], ["O", 0.2694, 0.7964, 0.7495], ["O", 0.5181, 0.3222, 0.7638], ["N", 0.6209, 0.8836, 0.6112], ["Hf", 0.1699, 0.0154, 0.7995], ["N", 0.7724, 0.3845, 0.5455], ["O", 0.3775, 0.7196, 0.675], ["Hf", 0.0862, 0.0121, 0.6937], ["O", 0.7676, 0.4133, 0.7605], ["O", 0.9379, 0.674, 0.7943], ["N", 0.1139, 0.1434, 0.9733], ["N", 0.1242, 0.1573, 0.6519], ["N", 0.6083, 0.1694, 0.9761], ["O", 0.7746, 0.8961, 0.516], ["Hf", 0.3783, 0.4153, 0.5482], ["O", 0.2061, 0.6622, 0.8232], ["Hf", 0.0983, 0.5709, 0.7854], ["Al", 0.9007, 0.3401, 0.7528], ["O", 0.9171, 0.7781, 0.9522], ["Hf", 0.4427, 0.1602, 0.5839], ["Al", 0.3029, 0.7736, 0.8039], ["O", 0.8863, 0.6976, 0.5068], ["O", 0.7851, 0.445, 0.6288], ["N", 0.0651, 0.9794, 0.5615], ["N", 0.7659, 0.5938, 0.9207], ["Hf", 0.6954, 0.4427, 0.8856], ["O", 0.9439, 0.0089, 0.6557], ["N", 0.8712, 0.7966, 0.5955], ["O", 0.4976, 0.0765, 0.731], ["O", 0.6048, 0.6679, 0.982], ["Hf", 0.3388, 0.8399, 0.9179], ["O", 0.4565, 0.9356, 0.6688], ["Hf", 0.004, 0.0917, 0.5105], ["Al", 0.3289, 0.9492, 0.6389], ["O", 0.9076, 0.2367, 0.6247], ["Hf", 0.097, 0.8401, 0.8713], ["Hf", 0.8323, 0.1605, 0.8299], ["N", 0.3254, 0.0246, 0.7752], ["O", 0.4096, 0.2165, 0.8289], ["O", 0.0381, 0.8953, 0.8138], ["Hf", 0.4883, 0.4013, 0.7076], ["Hf", 0.1414, 0.1061, 0.9127], ["O", 0.99, 0.4613, 0.7485], ["Hf", 0.4093, 0.4162, 0.9164], ["O", 0.2179, 0.4982, 0.7509], ["O", 0.7992, 0.8279, 0.679], ["O", 0.343, 0.2499, 0.9026], ["Hf", 0.8686, 0.8396, 0.8115], ["N", 0.6383, 0.3548, 0.6848], ["Hf", 0.9154, 0.3863, 0.5869], ["Hf", 0.7936, 0.5576, 0.5198], ["O", 0.9342, 0.5619, 0.5748], ["N", 0.5518, 0.5555, 0.7239], ["N", 0.4303, 0.1609, 0.6474], ["Hf", 0.8458, 0.9179, 0.91], ["Hf", 0.7869, 0.9219, 0.627], ["O", 0.3125, 0.4468, 0.8628], ["Al", 0.2208, 0.3536, 0.7414], ["Hf", 0.3981, 0.18, 0.7676], ["Al", 0.5359, 0.0691, 0.6774], ["O", 0.856, 0.2545, 0.8799], ["O", 0.8352, 0.0445, 0.5847], ["O", 0.1864, 0.6074, 0.6598], ["O", 0.0995, 0.4452, 0.8327], ["Al", 0.9128, 0.6535, 0.9137], ["O", 0.2339, 0.2691, 0.7855], ["O", 0.6456, 0.4705, 0.8241], ["N", 0.6951, 0.596, 0.5724], ["N", 0.697, 0.0604, 0.6802], ["O", 0.9344, 0.7663, 0.8742], ["O", 0.0765, 0.6629, 0.7292], ["O", 0.1143, 0.1209, 0.4662], ["Al", 0.018, 0.2787, 0.667], ["O", 0.2269, 0.8397, 0.6232], ["O", 0.0702, 0.4068, 0.5569], ["N", 0.6526, 0.6228, 0.4893], ["O", 0.4194, 0.3611, 0.9775], ["O", 0.8984, 0.2738, 0.703], ["O", 0.5647, 0.0555, 0.5496], ["N", 0.5885, 0.8399, 0.7199], ["Hf", 0.9849, 0.3993, 0.8761], ["N", 0.2955, 0.2717, 0.5883], ["Al", 0.7253, 0.9257, 0.7151], ["Hf", 0.1103, 0.5755, 0.5481], ["O", 0.029, 0.974, 0.9017], ["Hf", 0.4811, 0.1611, 0.8797], ["N", 0.2661, 0.5422, 0.5736], ["O", 0.2462, 0.8805, 0.8388], ["O", 0.5498, 0.5239, 0.9059], ["Hf", 0.8179, 0.643, 0.6158], ["O", 0.9118, 0.6096, 0.6738], ["O", 0.4621, 0.7054, 0.6029], ["Hf", 0.1933, 0.5743, 0.8909], ["N", 0.7632, 0.6423, 0.7409], ["N", 0.289, 0.5202, 0.9388], ["O", 0.1778, 0.1198, 0.8476], ["O", 0.2979, 0.8615, 0.503], ["O", 0.1339, 0.3457, 0.6973], ["O", 0.5139, 0.8115, 0.5296], ["N", 0.7986, 0.0526, 0.941], ["Hf", 0.2856, 0.261, 0.6523], ["Hf", 0.907, 0.7462, 0.7206], ["O", 0.4598, 0.5238, 0.51], ["O", 0.0154, 0.4165, 0.6412], ["O", 0.5116, 0.3024, 0.5546], ["Al", 0.1705, 0.2955, 0.5537], ["Hf", 0.7109, 0.5229, 0.6969], ["Hf", 0.3496, 0.583, 0.6278], ["Hf", 0.594, 0.7057, 0.7578], ["Hf", 0.7222, 0.2143, 0.9321], ["Hf", 0.6184, 0.6846, 0.9218], ["O", 0.9815, 0.9363, 0.4842], ["O", 0.6939, 0.2205, 0.8087], ["O", 0.4907, 0.4957, 0.5918], ["O", 0.6716, 0.6471, 0.6551], ["Hf", 0.7338, 0.0466, 0.5355], ["N", 0.4611, 0.7999, 0.7948], ["Hf", 0.5474, 0.7753, 0.6543], ["Hf", 0.4115, 0.9134, 0.7375], ["Hf", 0.9442, 0.8325, 0.5391], ["O", 0.8266, 0.9832, 0.8483]]}, "structure_after_r2scan": {"lattice_angstrom": [[11.782, 0.0, 0.0], [0.0, 11.782, 0.0], [0.0, 0.0, 32.064]], "sites_fractional": [["Ga", 0.0135, 0.999, 0.4313], ["In", 0.2307, 0.2379, 0.4505], ["Ga", 0.9974, 0.5073, 0.447], ["In", 0.1315, 0.7519, 0.4758], ["Ga", 0.4189, 0.8047, 0.4775], ["In", 0.7802, 0.2904, 0.4807], ["Ga", 0.538, 0.5271, 0.4574], ["In", 0.733, 0.7611, 0.4671], ["As", 0.109, 0.3745, 0.4068], ["As", 0.4009, 0.1253, 0.4211], ["As", 0.1344, 0.8555, 0.4038], ["As", 0.3956, 0.6449, 0.4207], ["As", 0.627, 0.3657, 0.4206], ["As", 0.8757, 0.1409, 0.4109], ["As", 0.5913, 0.878, 0.4212], ["As", 0.8794, 0.6487, 0.411], ["Ga", 0.9946, 0.2458, 0.3633], ["In", 0.271, 0.0165, 0.3684], ["Ga", 0.9969, 0.7477, 0.3627], ["In", 0.2563, 0.508, 0.37], ["Ga", 0.4986, 0.2495, 0.3707], ["In", 0.743, 0.0005, 0.3707], ["Ga", 0.5056, 0.7524, 0.3684], ["In", 0.7514, 0.5001, 0.3705], ["As", 0.1151, 0.125, 0.3215], ["As", 0.385, 0.375, 0.3215], ["As", 0.1151, 0.625, 0.3215], ["As", 0.385, 0.875, 0.3215], ["As", 0.6151, 0.125, 0.3215], ["As", 0.885, 0.375, 0.3215], ["As", 0.6151, 0.625, 0.3215], ["As", 0.885, 0.875, 0.3215], ["Ga", 0.0, 0.0, 0.2756], ["In", 0.25, 0.25, 0.2756], ["Ga", 0.0, 0.5, 0.2756], ["In", 0.25, 0.75, 0.2756], ["Ga", 0.5, 0.0, 0.2756], ["In", 0.75, 0.25, 0.2756], ["Ga", 0.5, 0.5, 0.2756], ["In", 0.75, 0.75, 0.2756], ["As", 0.1151, 0.375, 0.2297], ["As", 0.385, 0.125, 0.2297], ["As", 0.1151, 0.875, 0.2297], ["As", 0.385, 0.625, 0.2297], ["As", 0.6151, 0.375, 0.2297], ["As", 0.885, 0.125, 0.2297], ["As", 0.6151, 0.875, 0.2297], ["As", 0.885, 0.625, 0.2297], ["Ga", 0.0, 0.25, 0.1837], ["In", 0.25, 0.0, 0.1837], ["Ga", 0.0, 0.75, 0.1837], ["In", 0.25, 0.5, 0.1837], ["Ga", 0.5, 0.25, 0.1837], ["In", 0.75, 0.0, 0.1837], ["Ga", 0.5, 0.75, 0.1837], ["In", 0.75, 0.5, 0.1837], ["As", 0.1151, 0.125, 0.1378], ["As", 0.385, 0.375, 0.1378], ["As", 0.1151, 0.625, 0.1378], ["As", 0.385, 0.875, 0.1378], ["As", 0.6151, 0.125, 0.1378], ["As", 0.885, 0.375, 0.1378], ["As", 0.6151, 0.625, 0.1378], ["As", 0.885, 0.875, 0.1378], ["Ga", 0.9996, 0.9977, 0.0917], ["In", 0.2504, 0.2483, 0.0923], ["Ga", 0.0021, 0.4974, 0.092], ["In", 0.2427, 0.7535, 0.0913], ["Ga", 0.498, 0.0005, 0.0932], ["In", 0.7506, 0.2534, 0.0912], ["Ga", 0.5034, 0.4995, 0.0934], ["In", 0.7527, 0.7463, 0.0905], ["As", 0.1165, 0.3738, 0.0441], ["As", 0.382, 0.119, 0.0468], ["As", 0.1147, 0.8785, 0.0397], ["As", 0.3758, 0.6143, 0.0503], ["As", 0.6244, 0.3902, 0.0462], ["As", 0.8765, 0.1144, 0.0465], ["As", 0.6111, 0.8762, 0.0472], ["As", 0.8794, 0.6081, 0.0416], ["Ga", 0.0337, 0.2062, 0.0115], ["In", 0.2474, 0.0176, 0.9928], ["Ga", 0.9753, 0.7564, 0.0038], ["In", 0.2837, 0.4637, 0.0009], ["Ga", 0.5093, 0.2501, 0.0088], ["In", 0.7105, 0.0216, 0.9986], ["Ga", 0.4976, 0.7347, 0.01], ["In", 0.7376, 0.5086, 0.9854], ["N", 0.6933, 0.7132, 0.8157], ["O", 0.4712, 0.7375, 0.879], ["O", 0.0748, 0.0412, 0.7514], ["Hf", 0.2015, 0.8663, 0.5624], ["O", 0.8836, 0.4415, 0.4783], ["Hf", 0.7446, 0.2029, 0.6616], ["O", 0.3332, 0.2611, 0.7171], ["N", 0.09, 0.7394, 0.5417], ["O", 0.6824, 0.8148, 0.9015], ["Al", 0.6401, 0.3297, 0.7885], ["Hf", 0.5379, 0.6186, 0.5496], ["O", 0.921, 0.2248, 0.7934], ["N", 0.2762, 0.9809, 0.9269], ["Al", 0.504, 0.8976, 0.5691], ["O", 0.2527, 0.3119, 0.5101], ["Hf", 0.0017, 0.074, 0.6079], ["O", 0.8404, 0.4602, 0.8496], ["N", 0.8257, 0.1346, 0.5068], ["O", 0.6795, 0.2045, 0.6046], ["O", 0.1082, 0.5668, 0.4845], ["O", 0.0404, 0.823, 0.6951], ["O", 0.7636, 0.364, 0.942], ["O", 0.3532, 0.4098, 0.6587], ["O", 0.2449, 0.9253, 0.689], ["O", 0.039, 0.1908, 0.5584], ["O", 0.523, 0.9844, 0.8611], ["N", 0.8283, 0.8686, 0.7547], ["O", 0.4441, 0.7763, 0.9575], ["Hf", 0.6409, 0.3714, 0.5905], ["Hf", 0.2323, 0.2771, 0.8478], ["Hf", 0.7776, 0.561, 0.7996], ["O", 0.1, 0.262, 0.8902], ["N", 0.0157, 0.5263, 0.9084], ["Hf", 0.0555, 0.4953, 0.6895], ["N", 0.5869, 0.2656, 0.8932], ["Hf", 0.5642, 0.8264, 0.8407], ["Hf", 0.1936, 0.739, 0.6928], ["N", 0.3588, 0.9582, 0.5852], ["N", 0.1987, 0.7238, 0.9089], ["O", 0.2543, 0.7791, 0.7515], ["O", 0.5172, 0.2967, 0.76], ["N", 0.6162, 0.8635, 0.6095], ["Hf", 0.1675, 0.9912, 0.8003], ["N", 0.7683, 0.3687, 0.5451], ["O", 0.3675, 0.7113, 0.6759], ["Hf", 0.0785, 0.99, 0.6949], ["O", 0.7565, 0.3871, 0.758], ["O", 0.9294, 0.655, 0.7923], ["N", 0.1141, 0.1322, 0.9725], ["N", 0.118, 0.1356, 0.6535], ["N", 0.6119, 0.1622, 0.9797], ["O", 0.7594, 0.8891, 0.518], ["Hf", 0.3739, 0.3953, 0.5489], ["O", 0.1986, 0.6405, 0.8231], ["Hf", 0.0892, 0.5497, 0.7858], ["Al", 0.8914, 0.3187, 0.7525], ["O", 0.9099, 0.7646, 0.9517], ["Hf", 0.4253, 0.1357, 0.5831], ["Al", 0.2965, 0.751, 0.8044], ["O", 0.8735, 0.6908, 0.5076], ["O", 0.7839, 0.4258, 0.6279], ["N", 0.061, 0.9668, 0.5606], ["N", 0.7517, 0.5831, 0.9193], ["Hf", 0.6844, 0.4329, 0.8856], ["O", 0.9356, 0.9919, 0.6569], ["N", 0.8657, 0.7763, 0.5979], ["O", 0.489, 0.054, 0.7299], ["O", 0.6121, 0.6484, 0.9848], ["Hf", 0.338, 0.8226, 0.9113], ["O", 0.4504, 0.9171, 0.6675], ["Hf", 0.9917, 0.0787, 0.5116], ["Al", 0.3205, 0.9104, 0.6392], ["O", 0.9035, 0.2163, 0.6249], ["Hf", 0.0889, 0.8196, 0.8733], ["Hf", 0.8242, 0.1412, 0.8307], ["N", 0.3196, 0.0038, 0.7743], ["O", 0.4061, 0.1986, 0.8278], ["O", 0.0373, 0.8695, 0.8148], ["Hf", 0.4832, 0.3759, 0.7041], ["Hf", 0.1394, 0.0876, 0.9125], ["O", 0.9797, 0.4404, 0.7488], ["Hf", 0.4028, 0.3944, 0.9161], ["O", 0.2054, 0.4778, 0.7494], ["O", 0.7908, 0.8075, 0.6795], ["O", 0.3343, 0.2282, 0.9019], ["Hf", 0.865, 0.8205, 0.8114], ["N", 0.6294, 0.3336, 0.6763], ["Hf", 0.913, 0.3652, 0.5854], ["Hf", 0.7885, 0.5437, 0.52], ["O", 0.9282, 0.5436, 0.5737], ["N", 0.5446, 0.5295, 0.7204], ["N", 0.4261, 0.1471, 0.6459], ["Hf", 0.834, 0.8996, 0.9096], ["Hf", 0.7815, 0.9029, 0.6282], ["O", 0.3047, 0.4271, 0.8631], ["Al", 0.2144, 0.333, 0.7412], ["Hf", 0.3926, 0.1595, 0.7667], ["Al", 0.5264, 0.0501, 0.6763], ["O", 0.8502, 0.2363, 0.8799], ["O", 0.8403, 0.015, 0.5832], ["O", 0.1802, 0.5853, 0.6607], ["O", 0.0903, 0.424, 0.8323], ["Al", 0.9009, 0.6363, 0.9135], ["O", 0.2291, 0.2499, 0.7852], ["O", 0.637, 0.4496, 0.823], ["N", 0.6884, 0.5758, 0.5724], ["N", 0.6885, 0.0384, 0.6792], ["O", 0.9275, 0.747, 0.8741], ["O", 0.067, 0.6406, 0.7289], ["O", 0.1026, 0.1152, 0.4679], ["Al", 0.0109, 0.2581, 0.667], ["O", 0.212, 0.8114, 0.6228], ["O", 0.0631, 0.3933, 0.5525], ["N", 0.6458, 0.6086, 0.4897], ["O", 0.4157, 0.3465, 0.9779], ["O", 0.8903, 0.2539, 0.7023], ["O", 0.5482, 0.0349, 0.5483], ["N", 0.5813, 0.8165, 0.7187], ["Hf", 0.9752, 0.3809, 0.8763], ["N", 0.2826, 0.2485, 0.5876], ["Al", 0.7168, 0.9045, 0.7154], ["Hf", 0.104, 0.5616, 0.548], ["O", 0.0248, 0.9565, 0.9021], ["Hf", 0.4722, 0.1413, 0.8787], ["N", 0.2609, 0.5259, 0.5734], ["O", 0.2474, 0.8571, 0.842], ["O", 0.5383, 0.5086, 0.9068], ["Hf", 0.813, 0.6209, 0.6159], ["O", 0.903, 0.5854, 0.6743], ["O", 0.4562, 0.6847, 0.604], ["Hf", 0.1861, 0.5552, 0.8917], ["N", 0.7522, 0.6178, 0.7397], ["N", 0.2809, 0.4982, 0.9387], ["O", 0.1767, 0.0982, 0.8475], ["O", 0.2799, 0.8382, 0.5025], ["O", 0.1254, 0.3244, 0.6977], ["O", 0.4988, 0.7881, 0.5288], ["N", 0.788, 0.0373, 0.9383], ["Hf", 0.2769, 0.2412, 0.6522], ["Hf", 0.8983, 0.7229, 0.721], ["O", 0.4554, 0.4994, 0.5091], ["O", 0.0146, 0.3948, 0.6397], ["O", 0.5038, 0.2792, 0.5574], ["Al", 0.1602, 0.2795, 0.5527], ["Hf", 0.7071, 0.4989, 0.6943], ["Hf", 0.3403, 0.5648, 0.6283], ["Hf", 0.5842, 0.6801, 0.7554], ["Hf", 0.7144, 0.2037, 0.9324], ["Hf", 0.597, 0.675, 0.9235], ["O", 0.973, 0.9242, 0.4832], ["O", 0.6839, 0.1987, 0.8103], ["O", 0.4845, 0.4752, 0.5918], ["O", 0.6666, 0.6268, 0.6543], ["Hf", 0.7208, 0.0392, 0.5403], ["N", 0.4529, 0.7777, 0.7916], ["Hf", 0.5445, 0.7571, 0.6534], ["Hf", 0.4018, 0.8907, 0.7359], ["Hf", 0.9276, 0.8245, 0.5422], ["O", 0.8208, 0.9629, 0.8476]]}, "definitions": "The barrier for holes is the channel's valence edge less the insulator's, and that for electrons is the insulator's conduction edge less the channel's. By our own rule, the glass's valence edge passes over one filled level for every 20 anions, which in oxides usually puts it 0.2 to 0.7 eV under the highest, and with nitrogen can put it further. Its conduction edge passes over up to as many empty levels that are spread over fewer than ten atoms.", "run_times": ["r²SCAN and HSE06 on the channel's crystal in our DFT code (8 atoms): 279 s on 16 vCPUs (AMD EPYC).", "melt, quench and vibrations of the glass with PET-MAD, 6 runs (106 atoms): 945 to 2,847 s each on 4 vCPUs (AMD EPYC, Intel Xeon).", "r²SCAN relaxation of the glass in our DFT code, 6 runs (106 atoms): 215 to 670 s each on 16 vCPUs (AMD EPYC, Intel Xeon).", "levels of the glass in our DFT code, once with HSE06 and twice with dielectric-dependent PBE0, 6 runs (106 atoms): 436 to 1,176 s each on 16 vCPUs (AMD EPYC, Intel Xeon).", "melt and quench of the insulator on the channel with PET-MAD, 10 runs (247 atoms): 934 to 1,339 s each on 16 vCPUs (AMD EPYC).", "r²SCAN relaxation of the stack in our DFT code, 10 runs (247 atoms): 540 to 1,476 s each on 16 vCPUs (Intel Xeon)."]}